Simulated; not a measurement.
{"formula": "CrWO4", "space_group": "Cmmm", "property": "band gap and magnetic moments under pressure", "method": {"name": "r²SCAN+U (U = 1 eV on Cr and 3 eV on W), from cells of slightly less and more volume with the shape and atoms relaxed, at 0 K", "program": "dft", "known_error": "In our tests of r²SCAN on nine mostly stiff crystals without moments, the gap's dE/d ln V was on average 1.0 eV from the measured one and its dE/dP 7 meV per GPa, though a soft crystal's error per GPa can be many times that, and those tests say nothing of a magnet's slopes."}, "notes": ["The slopes leave out spin–orbit coupling, which can change them.", "The remaining notes are on the crystal's structure and ground state.", "The gap in r²SCAN+U may be too narrow, but a U on Mo or W can also open a gap in a crystal that is really a metal.", "The magnetic orders were compared without spin–orbit coupling, which is strong on W, and can change which is lowest.", "r²SCAN+U can choose the wrong magnetic order, or give one to a crystal that really has none."], "caution": "Some of these results are doubtful; see the notes after them.", "values": {"gap_slope_with_pressure_meV_per_GPa": -2.2, "gap_slope_with_log_volume_eV": 0.54, "least_direct_gap_slope_with_log_volume_eV": 1.83, "log_moment_slope_with_log_volume": 0.2, "hydrostatic_bulk_modulus_GPa": 242}, "structure": {"cell": {"a": 6.367, "b": 6.479, "c": 3.108}, "sites": [["Cr", "2a", 0, 0, 0], ["W", "2c", 0.5, 0, 0.5], ["O", "4h", 0.1997, 0, 0.5], ["O", "4i", 0, 0.305, 0]], "relaxed_in": "r²SCAN+U (U = 1 eV on Cr and 3 eV on W)", "starting_structure": "a calculated one from the Materials Project"}, "ground_state": {"method": "r²SCAN+U", "program": "dft", "energy_above_hull_meV_per_atom": 0, "band_gap_eV": 0.78, "band_gap_with_spin_orbit_eV": 0.8, "magnetic_order": "ferromagnetic"}, "notes_on_the_results": {"notes": ["With 2% less and more volume (steps of 0.02 in ln V), and the shape and atoms relaxed, in the same magnetic order, the pressure changes by +5.08 and −4.62 GPa, which is a bulk modulus of 242 GPa. Each 1% of volume changes a by 0.35%, b by 0.43% and c by 0.22%.", "The r²SCAN+U gap changes by −14 meV when squeezed and by +8 meV when stretched, so dE/d ln V is 0.54 eV and dE/dP is −2.2 meV per GPa. The two sides differ, so that slope is rough.", "The least direct gap changes by −39 meV when squeezed and by +35 meV when stretched, so its dE/d ln V is 1.83 eV and its dE/dP is −7.6 meV per GPa.", "The integral of the spin density's size, which is 0.70 μB per atom, changes by −0.38% when squeezed and by +0.43% when stretched, so d ln m/d ln V is 0.20. The net moment doesn't change.", "A slope of under 1 eV in the volume is within the method's error, so even its sign is unsure.", "The remaining notes are on the crystal's structure and ground state.", "Two compounds that might be among its lowest competing phases, W₈O₂₁ (from the Materials Project, space group Pbam, with 116 atoms in its primitive cell) and W₂₅O₇₃ (from the Materials Project, space group P2/c, with 196 atoms in its primitive cell), went uncalculated, so the energy above the hull may be too low.", "An estimate puts this formula's other structure higher. It rests on a stored DFT result in the DFT code's r²SCAN+U.", "A U works against bonds between atoms of Mo or W, and favours moments in their place: in our tests with r²SCAN, it removed the pairs of MoO₂'s measured structure, and took the real La₂Mo₂O₇ from 9 to 67 meV per atom above the hull. Here such atoms have moments and lie near enough to bond, so those moments, the structure and any gap may be false, and the crystal may seem more stable than it is."]}, "run_times": {"this_property": ["r²SCAN+U relaxation in a fixed cell, 6 runs (6 atoms, 576 k-points, spin-polarised): from 21 s (1 step) to 39 s (3 steps) on 16 vCPUs, summing to 3.0 min.", "r²SCAN+U single point with band energies, 3 runs (6 atoms, 576 k-points, bands at 87 k-points, spin-polarised): 17 to 19 s each on 4 vCPUs (AMD EPYC), summing to 53 s.", "Together these used 51 vCPU-minutes."]}}